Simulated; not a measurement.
{"formula": "Ta2Pt3Se8", "space_group": "Pbam", "property": "point defect", "of": {"defect": "F on Se's site", "site": ["Se", "4h", 0.0667, 0.3747, 0.5]}, "method": {"name": "r²SCAN supercell at one k-point, searched from several starting structures in PBEsol, corrected for its size, and set against HSE06's band edges", "program": "VASP 6.6.1, with our DFT code for the band edges and the permittivity, and pydefect 0.10.1 for the correction"}, "notes": ["F₂ is taken as no richer than at 1000 K and 1 bar, and all else is at 0 K.", "Only the nearest neighbours are listed, so longer bonds may be left out."], "caution": "Some of these results are doubtful; see the notes after them.", "structure": {"cell": {"a": 11.07, "b": 15.297, "c": 3.587}, "sites": [["Pt", "2a", 0, 0, 0], ["Pt", "4g", 0.1441, 0.2778, 0], ["Ta", "4h", 0.2006, 0.8749, 0.5], ["Se", "4g", 0.0308, 0.8418, 0], ["Se", "4g", 0.2216, 0.9996, 0], ["Se", "4h", 0.0667, 0.3747, 0.5], ["Se", "4h", 0.2347, 0.7085, 0.5]], "relaxed_in": "r²SCAN", "starting_structure": "a calculated one from the Materials Project"}, "values": {"host_band_gap_eV": 1.17, "stable_charges": null, "transition_levels": [{"charges": "+1/0", "above_valence_band_eV": null, "below_conduction_band_eV": null}, {"charges": "0/-1", "above_valence_band_eV": null, "below_conduction_band_eV": null}], "formation_energy_with_fermi_level_at_valence_band_top_eV": {"+1": 1.54, "0": null, "-1": 3.27}, "formation_energy_with_fermi_level_in_mid_gap_eV": null, "growth_for_these_energies": {"favours_the_defect": "most", "chemical_potentials_from_elements_at_0_K_eV": {"F": -3.73, "Se": -0.54}, "in_equilibrium_with": ["solid PtSe₂ from the Materials Project", "solid TaPt₃ from the Materials Project", "solid TaF₅ from the Materials Project"]}, "unpaired_electrons": {"+1": 0, "0": 1, "-1": 0}}, "ground_state": {"method": "r²SCAN", "program": "our DFT code", "energy_above_hull_meV_per_atom": 0, "magnetic_order": "none"}, "notes_on_the_results": {"notes": ["Charges from +1 to −1 were calculated, in a supercell of 78 atoms whose images lie 10.8 Å apart. There, at one mean-value k-point, away from Γ, VASP relaxed 13 defect structures with PBEsol, and then, with r²SCAN, the best at each charge that the defect held. A relaxation stops, often at its first step in the second functional, once it is predicted to gain under 4 meV more in the first or 8 meV in the second, and that gain is counted. One that runs out of steps may have up to 50 meV left. The size correction (after Kumagai and Oba) uses a static permittivity of 11.7 to 18.6 by axis. Of three sites it is on the one that is lowest at a charge of +1, by 0.06 and 0.07 eV in PBEsol. Its other charges were started only there, and on another site its levels may differ. Of the four sites that Se has, only three were calculated.", "Aligned by the mean electrostatic potential, HSE06's valence-band top lies 0.25 eV below r²SCAN's, and its conduction-band bottom 0.06 eV above r²SCAN's, whose gap is 0.86 eV with the supercell's settings. These values leave out spin–orbit coupling, which narrows the ground state's gap by 0.05 eV. Unless it is said below, a deep level stays put while those edges move, so its depth changes by that edge's shift.", "The charges' crossing (+1/−1) lies 0.87 eV above the valence-band top.", "At a charge of +1, it has 1 Ta at 2.09 Å and 2 Pt at 2.38 Å, where Se had 2 Pt at 2.48 Å and 1 Ta at 2.58 Å, and lies 0.5 Å off the site. At a charge of −1, it has 1 Ta at 1.99 Å, where Se had 2 Pt at 2.48 Å and 1 Ta at 2.58 Å (of which 2 Pt are now 2.83 to 2.85 Å away), and lies 0.8 Å off the site. At a charge of 0 the defect has the localised electron. 31% of its orbital is on one Pt, with 16% on one Se and 9% on another Pt nearby. The first Pt's bond to F, of 2.37 Å, lengthens by 0.27 Å, and its 4 bonds to Se, of 2.41 to 2.64 Å, change by between −0.03 and +0.08 Å.", "The following capture's numbers are only for information, and aren't settled, since the energy of one of its two charges isn't. At a charge of 0 the defect can capture a hole from the valence-band top, which frees 0.58 eV. The atoms then move, by 2.6 amu^½ Å in mass-weighted distance, and give 0.19 eV to phonons, so the emission peaks at 0.39 eV. Of that relaxation, 0.03 eV is the correction for the cell's size, mostly for the ions' polarisation beyond it. The motion and its forces are only those within the cell. By the forces that set off that motion, the phonons' mean energy is 21 meV, and so the Huang–Rhys factor is 9.1. That makes the band 0.15 eV wide at half its height in the cold, and 0.24 eV at 300 K. The two states' parabolas cross 0.19 eV up, which is the classical barrier to capture without light. Any error in HSE06's gap passes into these energies.", "At a charge of 0 the electron is loosely trapped. In our tests such ones came out up to 1.1 eV deeper than in HSE06, so that charge's energy and levels aren't settled. That charge may be the lowest in mid-gap, so the energy there isn't settled.", "These numbers aren't settled, and are only for information. The charges that came out stable are +1, 0 and −1. With the Fermi level at the valence-band top, the formation energy came out at 2.12 eV at a charge of 0. A localised carrier's energy is from an orbital of the distorted cell without it, and moves with its band edge from r²SCAN to HSE06. Counted from the valence-band top, the runs put the level (+1/0) at 0.58 eV and the level (0/−1) at 1.16 eV. In mid-gap the formation energy came out at 2.12 eV.", "The remaining notes are on the crystal's structure and ground state.", "At its size, the gap in r²SCAN is typically 20 to 40% too narrow, by our tests, and can be under half the real one."], "on_the_method": {"known_error": "Twenty donors' levels were 0.15 eV from measured ones on average, but the seven deeper than 0.1 eV were 0.4 off and the worst 1.4; formation energies were 0.5 eV off for Schottky and Frenkel pairs, nearly all in halides, and a like calculation of neutral oxygen vacancies was 0.8 eV off."}}, "run_times": {"this_property": ["Our DFT code, r²SCAN single point (26 atoms, 20 k-points): 24 s on 4 vCPUs (AMD EPYC).", "Our DFT code, HSE06 single point with band energies (26 atoms, 24 k-points, bands at 2 k-points): 5.2 min on 32 vCPUs (AMD EPYC).", "Our DFT code, HSE06 single point (26 atoms, 24 k-points): 4.2 min on 32 vCPUs (AMD EPYC).", "Our DFT code, r²SCAN single point with band energies (26 atoms, 32 k-points, bands at 4 k-points): 42 s on 4 vCPUs (AMD EPYC).", "Our DFT code, r²SCAN DFPT Γ-point phonons, permittivity and Born charges with their ground state (26 atoms, 40 k-points, further k-points of its own for the field's response): 15 s on one H100 GPU.", "pydefect, finite-size charge corrections, 17 runs: 2 to 4 s each on 4 vCPUs, summing to 41 s.", "Its runs, timed or not, include those on the perfect crystal, and any on an element, but not those behind its hull of competing phases."]}}